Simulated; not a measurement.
{"formula": "CaRh3GaGe", "space_group": "P-6m2", "property": "electric field gradients and quadrupole couplings", "method": {"name": "r²SCAN", "program": "dft", "known_error": "In our tests on 74 crystals, 83 quadrupole couplings of various elements lay typically 10% from the measured ones, and within 25% four times in five, though small ones can be far off."}, "notes": ["The gradients are for atoms at rest. Vzz is the tensor's principal value of largest size. A coupling is the size of eQVzz/h, for the isotope's tabulated quadrupole moment Q (Stone, IAEA, INDC(NDS)-0833, 2021)."], "caution": "Some of these results are doubtful; see the notes after them.", "structure": {"cell": {"a": 5.653, "c": 3.705}, "sites": [["Ca", "1a", 0, 0, 0], ["Rh", "3k", 0.5009, 0.4991, 0.5], ["Ga", "1c", "1/3", "2/3", 0], ["Ge", "1e", "2/3", "1/3", 0]], "relaxed_in": "r²SCAN", "starting_structure": "a calculated one from the Open Quantum Materials Database"}, "values": {"sites": {"Ca": {"Vzz_1e21_V_per_m2": 1.14, "asymmetry": 0.0, "isotope": "43Ca", "quadrupole_coupling_size_MHz": 1.12, "highest_NQR_line_MHz": 0.24}, "Rh": {"Vzz_1e21_V_per_m2": 7.71, "asymmetry": 0.28}, "Ga": {"Vzz_1e21_V_per_m2": -8.44, "asymmetry": 0.0, "Vzz_axis": "along c", "isotope": "69Ga", "quadrupole_coupling_size_MHz": 34.9, "highest_NQR_line_MHz": 17.4}, "Ge": {"Vzz_1e21_V_per_m2": -8.95, "asymmetry": 0.0, "isotope": "73Ge", "quadrupole_coupling_size_MHz": 42.4, "highest_NQR_line_MHz": 7.07}}}, "ground_state": {"method": "r²SCAN", "program": "dft", "energy_above_hull_meV_per_atom": 4, "magnetic_order": "none"}, "notes_on_the_results": {"notes": ["By Löwdin's projections, Ga's p orbital along the axis of Vzz holds 0.83 electrons, and the two across it 0.73 each on average. These counts move charge from anions to cations, so they compare only between sites with like neighbours, and to about 0.03 electron. In our tests an imbalance of under 0.2 electron followed the gradient poorly.", "At Ca, Rh and Ge, a coarser mesh of k-points may change the gradient by up to a quarter, or by 0.04 × 10²¹ V/m² where it is small."]}, "run_times": {"this_property": ["r²SCAN single point with electric field gradients (6 atoms, 4,950 k-points): 18 s on 16 vCPUs (AMD EPYC).", "r²SCAN single point with electric field gradients (6 atoms, 2,057 k-points): 25 s on 4 vCPUs (AMD EPYC).", "r²SCAN single point (6 atoms, 1,053 k-points): 30 s on 4 vCPUs (AMD EPYC).", "Together these used 8.5 vCPU-minutes."]}}